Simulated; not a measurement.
{"formula": "Ge(BF4)2", "space_group": "C2/m", "property": "orbital make-up of the electronic states", "method": {"name": "r²SCAN+rVV10, with Löwdin's projections of the states", "program": "our DFT code", "known_error": "In our tests on 61 crystals, our DFT code and VASP agreed within 0.05 eV on a centre and 1 point on a share nine times in ten, but another choice of orbitals often changes a share by 10 to 60% of itself, and typically moves a centre by 0.1 eV, or by 0.3 for an early metal's d and 0.7 for a metal's p."}, "notes": ["Our DFT code projects the states on free atoms' orbitals, made orthogonal by Löwdin's method, and our own script averages over energy, so counts and shares are approximate.", "A shell's centre is the mean energy of the middle 80% of its filled states, over all its element's atoms, and its marks are the means around their 10% and 90% points. Its count includes its share of the bonds, so a formally empty shell has one too.", "What a shell has below the lowest energy that is counted, as in the 2s bands of N, O and F, is left out, so its count can be short.", "Energies are from the valence-band top, and states are counted down to −12 eV, or −17 for Ge 4s. A shell may have gaps between its marks, so its centre is a mean and needn't be a level. Weight in a distant band can pull a mark far out, and the centre too.", "The shares of the highest filled and the lowest empty state are means over any states that are degenerate with them. Those within 0.3 eV can differ, since a flatter band nearby can outweigh that state.", "The rest of the states lies in shells that aren't named, such as most elements' outer s, or in no orbital, as between the atoms.", "The remaining notes are on the crystal's structure and ground state.", "The gap of a halide in r²SCAN+rVV10 is typically 25 to 35% too narrow, by our tests."], "caution": "The crystal's structure or ground state is in some doubt; see the notes after the results.", "structure": {"cell": {"a": 9.254, "b": 5.004, "c": 5.554, "beta": 110.54}, "sites": [["Ge", "2a", 0, 0, 0], ["B", "4i", 0.2027, 0, 0.69], ["F", "4i", 0.163, 0, 0.4203], ["F", "4i", 0.3619, 0, 0.8052], ["F", "8j", 0.137, 0.2237, 0.7658]], "relaxed_in": "r²SCAN+rVV10", "starting_structure": "a calculated one from the Alexandria database"}, "values": {"filled_shells": {"Ge 4s": {"electrons_per_atom": 1.9, "centre_eV": -3.58, "lower_mark_eV": -7.4, "upper_mark_eV": -0.2}, "Ge 4p": {"electrons_per_atom": 0.7, "centre_eV": -3.94, "lower_mark_eV": -6.4, "upper_mark_eV": -1.9}, "B 2p": {"electrons_per_atom": 0.8, "centre_eV": -5.03, "lower_mark_eV": -5.8, "upper_mark_eV": -4.0}, "F 2p": {"electrons_per_atom": 5.5, "centre_eV": -2.8, "lower_mark_eV": -5.9, "upper_mark_eV": -1.0}}, "shares_within_0.3_eV_of_the_valence_band_top_percent": {"F 2p": 60, "Ge 4s": 37, "the rest": 2}, "shares_within_0.3_eV_of_the_conduction_band_bottom_percent": {"Ge 4p": 83, "F 2p": 7, "B 2p": 1, "the rest": 8}, "shares_of_the_highest_filled_state_percent": {"F 2p": 61, "Ge 4s": 38, "the rest": 1}, "shares_of_the_lowest_empty_state_percent": {"Ge 4p": 85, "F 2p": 4, "the rest": 10}}, "ground_state": {"method": "r²SCAN+rVV10", "program": "our DFT code", "energy_above_hull_meV_per_atom": 40, "magnetic_order": "none"}, "notes_on_the_results": {"notes": ["The remaining notes are on the crystal's structure and ground state.", "The crystal's relaxation moved far from the starting structure.", "Another structure of this formula, one built by analogy with a form of SnB₂F₈, in space group C2, whose strongest bonds, judged by their lengths, form layers, lies 39 meV per atom below the crystal."]}, "run_times": {"this_property": ["Our DFT code, r²SCAN+rVV10 single point with density of states (11 atoms, 180 k-points, 1,859-point k-mesh for the density of states): 14 s on 16 vCPUs (AMD EPYC)."]}}